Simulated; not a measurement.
{"formula": "In4Sn3O12", "space_group": "P-1", "property": "large polarons", "method": {"name": "r²SCAN, by Fröhlich's model and Feynman's solution of it, from the band masses, the Born charges and the vibrations at Γ", "program": "dft", "known_error": "In our tests on six simple semiconductors and halides, the electrons' coupling lay within 20% of the value that follows from measurements in five (listed by Devreese, arXiv:cond-mat/0004497) and was half of it in CuCl (whose measured phonon we took from memory), and holes, edges of d or f bands and compounds of Pb, Bi or Po weren't tested."}, "notes": ["Spin–orbit coupling is left out. Where an edge is made of the levels of In or Sn, other than s levels, it can change that carrier's mass severalfold, and the other values change with the mass.", "Masses are in electron masses, at the polar phonons' energy from each band edge, and α is the Fröhlich coupling. The model leaves out short-range forces, which can trap a carrier whatever its α.", "Here k is in the reciprocal vectors of the cell that is given.", "The remaining notes are on the crystal's structure and ground state.", "The gap of an oxide of Zn, Cd, In or tetravalent Sn in r²SCAN is often half the real one."], "structure": {"cell": {"a": 6.175, "b": 6.278, "c": 12.513, "alpha": 99.46, "beta": 99.6, "gamma": 99.27}, "sites": [["In", "2i", 0.105, 0.1345, 0.4068], ["In", "2i", 0.185, 0.3931, 0.6838], ["In", "2i", 0.2025, 0.396, 0.1857], ["In", "2i", 0.3623, 0.6845, 0.9484], ["Sn", "2i", 0.1017, 0.1415, 0.9087], ["Sn", "2i", 0.3588, 0.6758, 0.4486], ["Sn", "2i", 0.4942, 0.9945, 0.7473], ["O", "2i", 0.0745, 0.4132, 0.8415], ["O", "2i", 0.0869, 0.8368, 0.9626], ["O", "2i", 0.0904, 0.8188, 0.4601], ["O", "2i", 0.0952, 0.4228, 0.3424], ["O", "2i", 0.1818, 0.0452, 0.1999], ["O", "2i", 0.1816, 0.0555, 0.7039], ["O", "2i", 0.311, 0.4089, 0.0374], ["O", "2i", 0.3298, 0.4268, 0.5434], ["O", "2i", 0.4075, 0.7004, 0.2895], ["O", "2i", 0.4161, 0.6826, 0.7795], ["O", "2i", 0.4309, 0.1012, 0.9031], ["O", "2i", 0.4545, 0.1117, 0.4111]], "relaxed_in": "r²SCAN", "starting_structure": "a calculated one from the Materials Project"}, "values": {"electron_frohlich_coupling": 1.2, "electron_polaron_binding_meV": 69, "electron_polaron_mass_m_e": 0.25, "hole_frohlich_coupling": null, "hole_polaron_binding_meV": null, "hole_polaron_mass_m_e": null, "mean_longitudinal_polar_phonon_meV": 56}, "ground_state": {"method": "r²SCAN", "program": "dft", "energy_above_hull_meV_per_atom": 39, "magnetic_order": "none"}, "notes_on_the_results": {"notes": ["ε∞ is 4.40 and ε₀ is 16.8, and 1/ε∞ − 1/ε₀, as a mean over directions, is 0.168. The longitudinal polar modes that screen most lie between 25 and 85 meV. One mean stands for them only roughly.", "Electrons, at Γ: the conductivity mass is 0.20, and α uses ⟨√m⟩² = 0.20. Summed over the polar modes, α is 1.20, and with a mean phonon of 56 meV the length √(ħ/2mω) is 18.5 Å. The polaron is bound by 68.6 meV, and its mass is 0.25.", "Holes, at a point near k = (−0.41, 0.33, 0.37): the conductivity mass is 5.7, and α uses ⟨√m⟩² = 8.8. Summed over the polar modes, α is 8.02, and with a mean phonon of 56 meV the length √(ħ/2mω) is 2.8 Å. The polaron is bound by 547 meV, and its mass is 290. By direction and band, the masses run from about 3.8 to 19 or more, so one mass stands for them only roughly. The polaron's binding and mass are unsure, since so strongly coupled a carrier may well trap itself and hop, which a large polaron's model doesn't describe. None of these numbers for the holes counts as a value, since in r²SCAN another valley at the zone-boundary point k = (0.5, 0, 0), or a flat stretch of the band, lies within 0.05 eV of their edge, and the model leaves that out."]}, "run_times": {"this_property": ["r²SCAN DFPT Γ-point phonons, permittivity and Born charges with their ground state (38 atoms, 36 k-points, further k-points of its own for the field's response): 24 s on one H100 GPU.", "r²SCAN single point with band energies (38 atoms, 24 k-points, bands at 189 k-points): 4 s on one H100 GPU.", "r²SCAN single point with band energies (38 atoms, 24 k-points, bands at 393 k-points): 3.3 min on 16 vCPUs (Intel Xeon).", "r²SCAN single point with band energies, 4 runs (38 atoms, 24 k-points): from 23 s (bands at 1 k-point) to 59 s (bands at 22 k-points) on 4 vCPUs, summing to 2.6 min.", "Together these used 64 vCPU-minutes and 29 s of an H100."]}}